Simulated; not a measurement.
{"formula": "PbPu(BO3)2", "space_group": "R-3", "property": "relaxed structure and formation energy", "method": {"name": "r²SCAN", "program": "dft", "known_error": "On compounds of Pa to Cm in our tests, with or without rVV10, it missed over 50 measured formation enthalpies by 0.07 to 0.08 eV per atom and 147 volumes by 2.2% on average."}, "notes": ["A learned potential took the relaxation's first steps, and DFT finished it. No distortion of lower symmetry was looked for, except any that an order of spins or orbitals brings, so the crystal may be unstable against one.", "The values with spin–orbit coupling rest on a further run, with no atom moved and the spins started along c. All the others leave it out. With Pa to Cm we haven't tested the coupling's effect on the formation energy against measurement, and it can differ much between functionals and between programs.", "The hull is built from a list of measured and predicted phases of these elements, in the same method. Most of those were relaxed by a learned potential and then loosely by DFT, which in a few left the potential's cell as it was.", "In our tests the cohesive energies of Th to Cm missed by up to 1 eV per atom.", "Without spin–orbit coupling, which lowers free atoms of Tl, Pb, Bi and Po, the cohesive energy is too high.", "The density takes Pu's mass number as 244.", "Our list of phases has no other structure of this formula, so none was compared.", "A partly filled 5f shell has several states in r²SCAN, and a calculation can end in one that is up to 0.1 eV per atom above the lowest, with another gap and another ranking of the magnetic orders.", "The moments on plutonium are the spins alone, without the orbital moment, which opposes the spin and is usually as large or larger. The real moments on plutonium, and their order, may be quite different, or they may vanish.", "Plutonium has no stable isotope, so this crystal is radioactive.", "r²SCAN can choose the wrong magnetic order, or give one to a crystal that really has none."], "caution": "Some of these results are doubtful; see the notes after them.", "structure": {"cell": {"a": 5.121, "c": 17.763}, "sites": [["Pb", "3a", 0, 0, 0], ["Pu", "3b", 0, 0, 0.5], ["B", "6c", 0, 0, 0.2438], ["O", "18f", 0.0362, 0.2852, 0.2439]], "relaxed_in": "r²SCAN", "before_relaxation": {"source": "a calculated one from the Alexandria database", "space_group": "R-3", "cell": {"a": 5.193, "c": 17.613}, "sites": [["Pb", "3a", 0, 0, 0], ["Pu", "3b", 0, 0, 0.5], ["B", "6c", 0, 0, 0.2423], ["O", "18f", 0.0388, 0.2844, 0.2428]]}}, "values": {"formation_energy_eV_per_atom": -2.597, "energy_above_hull_meV_per_atom": 64, "cohesive_energy_eV_per_atom": 6.15, "band_gap_eV": 1.21, "gap_is_direct": false, "least_direct_gap_eV": 1.31, "density_g_per_cm3": 7.02, "volume_Å3_per_atom": 13.45, "magnetic_order": "ferromagnetic", "kind_of_order_is_decided_in_this_method": false, "net_moment_μB_per_formula_unit": 4.0, "formation_energy_with_spin_orbit_eV_per_atom": -2.578, "band_gap_with_spin_orbit_eV": 1.28, "dimensions_of_bonding": 3, "is_polar": false, "nearest_neighbours_Å": {"B–O": 1.38, "Pu–O": 2.25, "Pb–O": 2.58}, "neighbours": {"Pb": "6 O at 2.58 Å [PbO₆ octahedron, angles 86 to 94°]", "Pu": "6 O at 2.25 Å [PuO₆ octahedron, angles 87 to 93°]", "B": "3 O at 1.38 Å", "O": "1 B at 1.38 Å, 1 Pu at 2.25 Å and 1 Pb at 2.58 Å"}, "lowest_mixture_of_other_formulas": [{"formula": "PbB4O7", "space_group": "Pmn2_1", "share_of_atoms": 0.4, "formation_energy_eV_per_atom": -2.424, "structure_is_from": "the Materials Project"}, {"formula": "PuO2", "space_group": "Fm-3m", "share_of_atoms": 0.3, "formation_energy_eV_per_atom": -3.581, "structure_is_from": "the Materials Project"}, {"formula": "Pb2B2O5", "space_group": "P1", "share_of_atoms": 0.3, "formation_energy_eV_per_atom": -2.056, "structure_is_from": "the Materials Project"}], "energy_above_that_mixture_meV_per_atom": 64}, "notes_on_the_results": {"notes": ["Through its 6 O, Pb shares corners with 6 Pu and 6 B. Through its 6 O, Pu shares corners with 6 Pb and 6 B. Through its 3 O, B shares corners with 3 Pb and 3 Pu.", "The formation energy is relative to fcc Pb, distorted δ-Pu (not its usual form, antiferromagnetic in r²SCAN, unlike the real metal), α-rhombohedral B and O₂ molecules.", "The magnetic order is undecided, since the lowest states are too close to rank with confidence.", "The gap depends on the order: in r²SCAN and on the same k-points, another state, with opposed spins and no net moment, has a gap that is 0.09 eV wider.", "The band gap is indirect, from the zone-boundary point k = (0.5, 0, 0.5) to Γ. Both edges of the gap belong to the majority spin. The least direct gap within one spin lies at the zone-boundary point k = (0.5, 0, 0.5). r²SCAN puts the filled 5f levels of plutonium too high and the empty ones too low, so the real gap may be much wider than r²SCAN's, as it was by 1.5 to 2 eV in our tests of three dioxides. Here k is in the reciprocal axes of the conventional cell."]}, "run_times": {"relaxation_and_ground_state": ["The learned potential PET-OMat, first guess at the structure, which DFT may not use (10 atoms): 10 s on 4 vCPUs (AMD EPYC).", "r²SCAN single point, 3 runs (spin-polarised): from 21 s (10 atoms, 4×4×4 k-mesh, light settings) to 37 s (20 atoms, 32 k-points, light settings) on 4 vCPUs (Intel Xeon), summing to 90 s.", "r²SCAN single point, 3 runs (spin-polarised, light settings): from 24 s (20 atoms, 32 k-points) to 79 s (40 atoms, 16 k-points) on 16 vCPUs (Intel Xeon), summing to 2.3 min.", "r²SCAN relaxation, 5 runs (spin-polarised): from 37 s (10 atoms, 320 k-points, 2 steps) to 7.2 min (40 atoms, 128 k-points, 2 steps) on 16 vCPUs (Intel Xeon), summing to 12 min.", "r²SCAN single point with band energies, 2 runs (10 atoms, 8×8×8 k-mesh, spin-polarised): 34 s (bands at 91 k-points) and 34 s (bands at 27 k-points) on 16 vCPUs (Intel Xeon).", "r²SCAN single point with band energies (10 atoms, 4×4×4 k-mesh, bands at 16 k-points, spin-polarised): 18 s on 4 vCPUs (Intel Xeon).", "r²SCAN+SOC single point with band energies (10 atoms, 4×4×4 k-mesh, bands at 16 k-points): 27 s on 16 vCPUs (Intel Xeon).", "Together these used 4.2 vCPU-hours."]}}